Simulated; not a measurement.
{"formula": "Sb2Se3", "space_group": "P2_1/c", "property": "infrared spectrum", "method": {"name": "r²SCAN+rVV10, from the harmonic vibrations at Γ and the Born charges, with the response to a field in r²SCAN", "program": "dft", "known_error": "In our tests of r²SCAN on 200 measured infrared and Raman lines of 41 crystals, half of the frequencies were within 1.6% and nine in ten within 7%, soft ones worst, but no intensity was compared with a measurement."}, "notes": ["By symmetry, the optical modes are 15Ag + 15Bg, seen in Raman spectra alone; and 14Au + 13Bu, seen in infrared spectra alone.", "Only a few kinds of bond are examined in naming a mode's motion, so it may also stretch others.", "The lines are at their harmonic, transverse frequencies. Stability away from Γ wasn't calculated. Intensities are areas, averaged over directions and for a mole of the formula as it's written. A relative one has the largest as 100, and is null where symmetry forbids the line. Brackets give the direction of the field that is absorbed. Only the main shares of the kinetic energy are given.", "The values leave out spin–orbit coupling.", "The remaining notes are on the crystal's structure and ground state.", "Without spin–orbit coupling, a narrow gap in r²SCAN+rVV10 of a compound of Sb, Te, Hg or Tl can be too wide as well as too narrow."], "caution": "The crystal's structure or ground state is in some doubt; see the notes after the results.", "values": {"infrared_active_lines": 27, "strongest_line_cm-1": 147, "its_intensity_km_per_mol": 394, "total_intensity_km_per_mol": 1224, "highest_polar_longitudinal_frequency_cm-1": 233, "lines": [{"frequency_cm-1": 24, "symmetry": "Ag", "relative_intensity": null, "raman_active": true, "kinetic_energy": "Sb 52%, Se 48%"}, {"frequency_cm-1": 26, "symmetry": "Ag", "relative_intensity": null, "raman_active": true, "kinetic_energy": "Sb 56%, Se 44%"}, {"frequency_cm-1": 30, "symmetry": "Bu (⊥ b)", "relative_intensity": 0, "raman_active": false, "kinetic_energy": "Se 54%, Sb 46%"}, {"frequency_cm-1": 37, "symmetry": "Bg", "relative_intensity": null, "raman_active": true, "kinetic_energy": "Sb 63%, Se 37%"}, {"frequency_cm-1": 40, "symmetry": "Ag", "relative_intensity": null, "raman_active": true, "kinetic_energy": "Sb 52%, Se 48%"}, {"frequency_cm-1": 40, "symmetry": "Au (∥ b)", "relative_intensity": 0, "raman_active": false, "kinetic_energy": "Sb 63%, Se 37%"}, {"frequency_cm-1": 50, "symmetry": "Bu (⊥ b)", "relative_intensity": 0, "raman_active": false, "kinetic_energy": "Sb 54%, Se 46%"}, {"frequency_cm-1": 50, "symmetry": "Ag", "relative_intensity": null, "raman_active": true, "kinetic_energy": "Se 52%, Sb 48%"}, {"frequency_cm-1": 51, "symmetry": "Bg", "relative_intensity": null, "raman_active": true, "kinetic_energy": "Sb 59%, Se 41%"}, {"frequency_cm-1": 55, "symmetry": "Au (∥ b)", "relative_intensity": 0, "raman_active": false, "kinetic_energy": "Sb 62%, Se 38%"}, {"frequency_cm-1": 59, "symmetry": "Au (∥ b)", "relative_intensity": 0, "raman_active": false, "kinetic_energy": "Sb 61%, Se 39%"}, {"frequency_cm-1": 61, "symmetry": "Bg", "relative_intensity": null, "raman_active": true, "kinetic_energy": "Sb 53%, Se 47%"}, {"frequency_cm-1": 64, "symmetry": "Bg", "relative_intensity": null, "raman_active": true, "kinetic_energy": "Sb 59%, Se 41%"}, {"frequency_cm-1": 76, "symmetry": "Au (∥ b)", "relative_intensity": 0, "raman_active": false, "kinetic_energy": "Sb 54%, Se 46%"}, {"frequency_cm-1": 76, "symmetry": "Bu (⊥ b)", "relative_intensity": 5, "raman_active": false, "kinetic_energy": "Sb 76%, Se 24%"}, {"frequency_cm-1": 77, "symmetry": "Bg", "relative_intensity": null, "raman_active": true, "kinetic_energy": "Sb 53%, Se 47%"}, {"frequency_cm-1": 78, "symmetry": "Ag", "relative_intensity": null, "raman_active": true, "kinetic_energy": "Sb 79%, Se 21%"}, {"frequency_cm-1": 85, "symmetry": "Bu (⊥ b)", "relative_intensity": 22, "raman_active": false, "kinetic_energy": "Se 76%, Sb 24%"}, {"frequency_cm-1": 85, "symmetry": "Au (∥ b)", "relative_intensity": 0, "raman_active": false, "kinetic_energy": "Se 73%, Sb 27%"}, {"frequency_cm-1": 85, "symmetry": "Ag", "relative_intensity": null, "raman_active": true, "kinetic_energy": "Se 80%, Sb 20%"}, {"frequency_cm-1": 86, "symmetry": "Bg", "relative_intensity": null, "raman_active": true, "kinetic_energy": "Se 81%, Sb 19%"}, {"frequency_cm-1": 91, "symmetry": "Bu (⊥ b)", "relative_intensity": 35, "raman_active": false, "kinetic_energy": "Se 75%, Sb 25%"}, {"frequency_cm-1": 92, "symmetry": "Ag", "relative_intensity": null, "raman_active": true, "kinetic_energy": "Se 72%, Sb 28%"}, {"frequency_cm-1": 93, "symmetry": "Bg", "relative_intensity": null, "raman_active": true, "kinetic_energy": "Se 76%, Sb 24%"}, {"frequency_cm-1": 94, "symmetry": "Au (∥ b)", "relative_intensity": 0, "raman_active": false, "kinetic_energy": "Se 89%"}, {"frequency_cm-1": 95, "symmetry": "Bu (⊥ b)", "relative_intensity": 9, "raman_active": false, "kinetic_energy": "Se 75%, Sb 25%"}, {"frequency_cm-1": 95, "symmetry": "Ag", "relative_intensity": null, "raman_active": true, "kinetic_energy": "Se 81%, Sb 19%"}, {"frequency_cm-1": 98, "symmetry": "Au (∥ b)", "relative_intensity": 0, "raman_active": false, "kinetic_energy": "Sb 59%, Se 41%"}, {"frequency_cm-1": 104, "symmetry": "Bg", "relative_intensity": null, "raman_active": true, "kinetic_energy": "Se 71%, Sb 29%"}, {"frequency_cm-1": 105, "symmetry": "Au (∥ b)", "relative_intensity": 0, "raman_active": false, "kinetic_energy": "Se 84%, Sb 16%"}, {"frequency_cm-1": 107, "symmetry": "Bg", "relative_intensity": null, "raman_active": true, "kinetic_energy": "Se 56%, Sb 44%"}, {"frequency_cm-1": 116, "symmetry": "Ag", "relative_intensity": null, "raman_active": true, "kinetic_energy": "Sb 52%, Se 48%"}, {"frequency_cm-1": 119, "symmetry": "Bu (⊥ b)", "relative_intensity": 2, "raman_active": false, "kinetic_energy": "Se 53%, Sb 47%"}, {"frequency_cm-1": 147, "symmetry": "Bu (⊥ b)", "relative_intensity": 100, "raman_active": false, "kinetic_energy": "Se 73%, Sb 27%", "motion": "stretches Sb–Se"}, {"frequency_cm-1": 149, "symmetry": "Ag", "relative_intensity": null, "raman_active": true, "kinetic_energy": "Se 74%, Sb 26%", "motion": "stretches Sb–Se"}, {"frequency_cm-1": 163, "symmetry": "Au (∥ b)", "relative_intensity": 0, "raman_active": false, "kinetic_energy": "Se 81%, Sb 19%", "motion": "stretches Sb–Se"}, {"frequency_cm-1": 167, "symmetry": "Bg", "relative_intensity": null, "raman_active": true, "kinetic_energy": "Se 80%, Sb 20%", "motion": "stretches Sb–Se"}, {"frequency_cm-1": 170, "symmetry": "Bu (⊥ b)", "relative_intensity": 67, "raman_active": false, "kinetic_energy": "Se 75%, Sb 25%", "motion": "stretches Sb–Se"}, {"frequency_cm-1": 170, "symmetry": "Bg", "relative_intensity": null, "raman_active": true, "kinetic_energy": "Se 69%, Sb 31%", "motion": "stretches Sb–Se"}, {"frequency_cm-1": 172, "symmetry": "Ag", "relative_intensity": null, "raman_active": true, "kinetic_energy": "Se 76%, Sb 24%", "motion": "stretches Sb–Se"}, {"frequency_cm-1": 173, "symmetry": "Au (∥ b)", "relative_intensity": 1, "raman_active": false, "kinetic_energy": "Se 74%, Sb 26%", "motion": "stretches Sb–Se"}, {"frequency_cm-1": 184, "symmetry": "Bg", "relative_intensity": null, "raman_active": true, "kinetic_energy": "Se 71%, Sb 29%", "motion": "stretches Sb–Se"}, {"frequency_cm-1": 187, "symmetry": "Au (∥ b)", "relative_intensity": 0, "raman_active": false, "kinetic_energy": "Se 64%, Sb 36%", "motion": "stretches Sb–Se"}, {"frequency_cm-1": 187, "symmetry": "Bu (⊥ b)", "relative_intensity": 34, "raman_active": false, "kinetic_energy": "Se 72%, Sb 28%", "motion": "stretches Sb–Se"}, {"frequency_cm-1": 191, "symmetry": "Ag", "relative_intensity": null, "raman_active": true, "kinetic_energy": "Se 71%, Sb 29%", "motion": "stretches Sb–Se"}, {"frequency_cm-1": 201, "symmetry": "Ag", "relative_intensity": null, "raman_active": true, "kinetic_energy": "Se 63%, Sb 37%", "motion": "stretches Sb–Se"}, {"frequency_cm-1": 202, "symmetry": "Au (∥ b)", "relative_intensity": 13, "raman_active": false, "kinetic_energy": "Se 67%, Sb 33%", "motion": "stretches Sb–Se"}, {"frequency_cm-1": 203, "symmetry": "Bu (⊥ b)", "relative_intensity": 3, "raman_active": false, "kinetic_energy": "Se 55%, Sb 45%", "motion": "stretches Sb–Se"}, {"frequency_cm-1": 205, "symmetry": "Ag", "relative_intensity": null, "raman_active": true, "kinetic_energy": "Se 63%, Sb 37%", "motion": "stretches Sb–Se"}, {"frequency_cm-1": 211, "symmetry": "Bg", "relative_intensity": null, "raman_active": true, "kinetic_energy": "Se 66%, Sb 34%", "motion": "stretches Sb–Se"}, {"frequency_cm-1": 211, "symmetry": "Bu (⊥ b)", "relative_intensity": 0, "raman_active": false, "kinetic_energy": "Se 62%, Sb 38%", "motion": "stretches Sb–Se"}, {"frequency_cm-1": 214, "symmetry": "Au (∥ b)", "relative_intensity": 3, "raman_active": false, "kinetic_energy": "Se 57%, Sb 43%", "motion": "stretches Sb–Se"}, {"frequency_cm-1": 215, "symmetry": "Bg", "relative_intensity": null, "raman_active": true, "kinetic_energy": "Se 60%, Sb 40%", "motion": "stretches Sb–Se"}, {"frequency_cm-1": 228, "symmetry": "Au (∥ b)", "relative_intensity": 11, "raman_active": false, "kinetic_energy": "Se 59%, Sb 41%", "motion": "stretches Sb–Se"}, {"frequency_cm-1": 228, "symmetry": "Bu (⊥ b)", "relative_intensity": 3, "raman_active": false, "kinetic_energy": "Se 60%, Sb 40%", "motion": "stretches Sb–Se"}, {"frequency_cm-1": 229, "symmetry": "Ag", "relative_intensity": null, "raman_active": true, "kinetic_energy": "Se 58%, Sb 42%", "motion": "stretches Sb–Se"}, {"frequency_cm-1": 234, "symmetry": "Bg", "relative_intensity": null, "raman_active": true, "kinetic_energy": "Se 57%, Sb 43%", "motion": "stretches Sb–Se"}]}, "structure": {"cell": {"a": 4.282, "b": 10.232, "c": 13.724, "beta": 107.64}, "sites": [["Sb", "4e", 0.0932, 0.1746, 0.4886], ["Sb", "4e", 0.3639, 0.1816, 0.76], ["Se", "4e", 0.0968, 0.606, 0.6015], ["Se", "4e", 0.3455, 0.0909, 0.345], ["Se", "4e", 0.4089, 0.7021, 0.3798]], "relaxed_in": "r²SCAN+rVV10", "starting_structure": "a calculated one from the Open Quantum Materials Database"}, "ground_state": {"method": "r²SCAN+rVV10", "program": "dft", "energy_above_hull_meV_per_atom": 25, "magnetic_order": "none"}, "notes_on_the_results": {"notes": ["The Born charges, as means over directions and each element's atoms, are 3.27 for Sb and −2.18 for Se. A line's dipole needn't follow from the mean Born charges, since their principal values run from 1.52 to 4.64 for Sb and from −3.65 to −0.61 for Se.", "The remaining notes are on the crystal's structure and ground state.", "The crystal lies 25 meV per atom above another structure of this formula, a measured one (COD 1537807) in space group Pnma, whose strongest bonds, judged by their lengths, form chains."]}, "run_times": {"this_property": ["r²SCAN+rVV10 finite-difference Γ-point phonons with their ground state (20 atoms, 48 k-points): 5.3 min on 16 vCPUs (AMD EPYC).", "r²SCAN DFPT permittivity and Born charges with their ground state (20 atoms, 48 k-points, further k-points of its own for the field's response): 2.7 min on 16 vCPUs (AMD EPYC).", "Together these used 2.1 vCPU-hours."]}}